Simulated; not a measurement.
{"step": "MoOF* → MoO* + F*", "face": "Mo(111)", "about": "Part of a network of reactions for the thermal atomic layer deposition of Mo on itself. The slab was cut from the crystal at rev-vdW-DF2's lattice (a = 3.149 Å), and is 9.7 Å thick, with its lowest 50% of atoms held. In rev-vdW-DF2 its surface energy is 8% above that of the lowest face that was tried, (110). In rev-vdW-DF2's tests of this slab with Cl, CO and an adatom, a finer k-mesh than the energies' moved an energy of adsorption by up to 0.03 eV (1.5%), a wider cell (where the site was the same) by 0.010 eV (0.6%), and more held layers by 0.06 eV (3.7%), where the percentages are of those energies' mean size.", "method": "Plane-wave PAW DFT in our DFT code. rev-vdW-DF2 made the structures and vibrations, from starts that learned potentials proposed, and r²SCAN+rVV10, optB88-vdW and RPBE are single points on those structures. optB88-vdW is close kin to rev-vdW-DF2, so their agreement shows little, and RPBE has no dispersion, so it binds large fragments too weakly. A star marks what is adsorbed. Each fragment is alone in its cell on a clean face, where a film that grows is crowded and rough. Energies are electronic, with no zero-point energy unless they say so. The slab is Mo84, with its lowest 42 atoms held, in a cell of 1.20 nm² by 25 Å, with a dipole correction. Its k-mesh is 2×2 shifted for structures and 3×3 shifted for energies, which are extrapolated from a Gaussian smearing of 0.2 eV. Each energy had a search for lower electronic states. rev-vdW-DF2's also tested for a magnet, and the other methods have spin only where it found one. Wavenumbers are with the slab held still, so by the reduced mass the stretch of a bond to one of its atoms is too low, by up to about half where that atom is much the lighter. Reactants and products are each at their lowest found, and apart, from runs that aren't among those timed here. Atoms count as bonded within 1.22 times the sum of their covalent radii plus 0.1 Å, and hollows of different stacking aren't told apart.", "search": "The learned potential PET-MAD began 18 scans and 40 guesses with the bonds half made, and refined the lowest, which it also tried at 24 other places. Another learned potential climbed from 32 copies of the lowest tops. DFT tried 3 of the lowest paths, and a lower one may exist. Moves between sites and conformers are taken to be faster than the step. One calculator jumped between all these structures, which is the likely cause of any warning on its trajectory's energy.", "known_errors": ["Against 15 barriers of small molecules on Ru, Rh, Ir and NiAl, derived from measurements (three are those of functionals that match molecular beams, one of them RPBE), the mean absolute error was 0.41 eV (46% of the mean size) in rev-vdW-DF2, 0.50 (55%) in r²SCAN+rVV10, 0.35 (39%) in optB88-vdW and 0.16 (18%) in RPBE. On average rev-vdW-DF2 put the 7 from the gas 0.56 eV (77%) too low, the 5 splittings on the surface 0.29 eV (31%) too low and the 3 recombinations 0.28 eV (22%) too high. In rev-vdW-DF2, 29 differences between them of over 0.2 eV (0.87 on average) were 58% off, and 86% had the right sign. So rev-vdW-DF2 missed our pass mark (0.2 eV and 25%, with differences under 50% off and 85% right in sign). RPBE met it. Trends between faces are barely tested. No measured case had a halogen, a precursor or a large ligand, or was on Mo or a silicide.", "In all 26 whole reactions that were checked against tabulated enthalpies (of metal halides, carbonyls and RuO₄), all four methods put the way from the gaseous precursor to the film too far uphill, by a mean 1.6 to 1.9 eV a molecule (47% to 57% of the mean size). Their spread doesn't show this error, and how it's shared among the steps is unknown.", "A random 162 steps were searched again on PET-MAD alone, about three times as hard and from another seed. In rev-vdW-DF2 its top was over 0.1 eV lower (about 14% of a typical barrier) in 24, and that much higher in 11. Only 10 of the lower ones were converged saddles that lead to the products, and those were at most 0.5 eV lower.", "As a test of the program alone, VASP made r²SCAN+rVV10 single points on the same structures for 1099 steps of smaller fragments without spin. Its barriers differed from our DFT code's by a mean 0.004 eV (0.6% of their mean size), and by at most 0.03."], "outcome": "The top is a saddle that was converged on DFT's forces, with a negative curvature along its mode. DFT relaxations from its two sides gave the structures before and after it. Those could stop at 0.05 eV/Å, so either may be a shelf and no true minimum.", "top_above_the_reactants_eV": {"rev-vdW-DF2": 0.42, "r²SCAN+rVV10": 0.53, "optB88-vdW": 0.4, "RPBE": 0.15, "range": "0.38 eV, 101% of their mean size (0.13 eV without RPBE)"}, "reaction_energy_eV": {"rev-vdW-DF2": 0.26, "r²SCAN+rVV10": 0.4, "optB88-vdW": 0.24, "RPBE": -0.02, "range": "0.42 eV, 183% of their mean size (0.16 eV without RPBE)", "signs": "too near zero to tell"}, "rates": {"about": "By transition-state theory, at kT/h over the highest in free energy of the top and the two sides, with no tunnelling, diffusion or count of equivalent paths. Where two fragments meet, a constant is per site, and is to be multiplied by both coverages. The adsorbate's atoms vibrate harmonically on a rigid slab, with imaginary modes and those under 50 cm⁻¹ raised to that, which understates the entropy of what is loosely bound.", "°C": [200, 300, 400], "forward": {"rev-vdW-DF2_zero_point_change_to_the_top_eV": -0.01, "rev-vdW-DF2_prefactor_over_the_top_at_300_°C_per_s": "8.8e+12", "log10_rate_constant_per_s": {"rev-vdW-DF2": [8.7, 9.4, 10.0], "r²SCAN+rVV10": [7.4, 8.4, 9.1], "optB88-vdW": [8.8, 9.5, 10.1], "RPBE": [11.4, 11.7, 11.9], "range": [4.0, 3.3, 2.8], "range_without_RPBE": [1.4, 1.1, 1.0]}}, "backward": {"rev-vdW-DF2_zero_point_change_to_the_top_eV": 0.0, "rev-vdW-DF2_prefactor_over_the_top_at_300_°C_per_s": "2.1e+12", "log10_rate_constant_per_s": {"rev-vdW-DF2": [10.7, 11.0, 11.2], "r²SCAN+rVV10": [10.9, 11.2, 11.3], "optB88-vdW": [10.6, 10.9, 11.1], "RPBE": [10.5, 10.8, 11.1], "range": [0.4, 0.4, 0.2], "range_without_RPBE": [0.3, 0.3, 0.2]}}}, "in_rev-vdW-DF2": {"apart": {"MoOF*": "Mo to 7 Mo; F to 1 Mo; O to 2 Mo", "MoO*": "Mo to 7 Mo; O to 1 Mo", "F*": "F to 1 Mo"}, "along_the_path": {"before": {"eV_against_the_top_on_the_structures_mesh": -0.24, "parting_Mo1–F2_Å": 2.13, "bonded": "Mo to 7 Mo; F to 1 Mo; O to 1 Mo"}, "top": {"eV_against_the_top_on_the_structures_mesh": 0.0, "parting_Mo1–F2_Å": 3.03, "bonded": "Mo to 7 Mo; F to 1 Mo; O to 1 Mo"}, "after": {"eV_against_the_top_on_the_structures_mesh": -0.25, "parting_Mo1–F2_Å": 4.24, "bonded": "Mo to 7 Mo; F to 2 Mo; O to 1 Mo"}}, "at_the_top": {"bonds_to_the_slab_Å": {"Mo1–Mo(s)": [2.5, 2.66, 2.67, 2.69, 3.02, 3.03, 3.09], "F2–Mo(s)": [1.91], "O3–Mo(s)": [1.93]}, "own_bonds_Å": {"Mo1–O3": 1.94}, "bader_charge_e": -1.16, "bader_charges_e": {"Mo1": 0.5, "F2": -0.66, "O3": -1.0}, "work_function_eV": {"clean": 4.27, "with_it": 4.83}, "d_band_centre_of_the_bonded_atoms_when_clean_eV": -0.17, "largest_move_of_a_slab_atom_Å": 0.27, "wavenumbers_cm-1": "47i 92 112 141 170 196 367 528 623", "structure_Å": "Mo1 0.00 0.00 0.93; F2 -1.86 -2.06 2.17; O3 1.66 -0.30 1.89; Mo(s) -0.04 -0.03 -1.57; Mo(s) -2.59 0.47 -0.68; Mo(s) 0.77 -2.42 -0.70; Mo(s) 1.65 1.95 -0.70; Mo(s) -0.91 2.38 0.06; Mo(s) 2.52 -0.49 0.18; Mo(s) -1.74 -1.90 0.27"}}, "run_times": ["a search for a fragment's poses with the learned potential PET-MAD (87 atoms): 467 s on 16 vCPUs (Intel Xeon).", "a search for a step's saddles with the learned potential PET-MAD (87 atoms): 1,404 s on 16 vCPUs (Intel Xeon).", "rev-vdW-DF2 search for a saddle and its ends in our DFT code, with the learned potential PET-MAD choosing the steps, 2 runs (87 atoms): 412 to 2,737 s each on 16 vCPUs (AMD EPYC, Intel Xeon).", "rev-vdW-DF2 relaxation of a slab in our DFT code (84 atoms): 71 s on 16 vCPUs (Intel Xeon).", "rev-vdW-DF2 single point on a slab in our DFT code, with a search for lower electronic states, 3 runs (84 to 87 atoms): 55 to 929 s each on 16 vCPUs (AMD EPYC, Intel Xeon).", "r²SCAN+rVV10 single point on a slab in our DFT code, with a search for lower electronic states, 2 runs (84 to 87 atoms): 183 to 493 s each on 16 vCPUs (AMD EPYC, Intel Xeon).", "optB88-vdW single point on a slab in our DFT code, with a search for lower electronic states, 2 runs (84 to 87 atoms): 81 to 106 s each on 16 vCPUs (Intel Xeon).", "RPBE single point on a slab in our DFT code, with a search for lower electronic states, 2 runs (84 to 87 atoms): 168 to 192 s each on 16 vCPUs (Intel Xeon).", "searches for saddles and their ends with a learned potential, and not DFT (87 atoms): 19 s on one shared H100.", "rev-vdW-DF2 force constants of an adsorbate by finite differences in our DFT code (87 atoms): 1,000 s on 16 vCPUs (Intel Xeon)."]}